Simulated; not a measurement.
{"formula": "AlTi4N3", "space_group": "P6_3/mmc", "property": "the phonon spectrum, its stability, and the vibrational entropy and zero-point energy", "method": {"name": "harmonic phonons, starting from the crystal as relaxed in r²SCAN", "program": "dft", "settings": {"functional": "PBEsol"}, "run_in": "PBEsol", "as_run": ["The crystal was first relaxed again in that method, from 11.25 to 11.05 Å³ per atom."], "by_quantity": ["standard entropy: PBEsol, harmonic, at 298 K, on the crystal relaxed again in that", "heat capacity: PBEsol, harmonic, at constant volume, at 298 K, on the crystal relaxed again in that", "highest phonon at Γ without LO–TO splitting: PBEsol, harmonic, on the crystal relaxed again in that"], "in_general": "Force constants come from frozen waves, after relaxing the crystal again if the functional is another, and the LO–TO splitting from Born charges. Anharmonicity is left out, so a structure that heat keeps stable can have imaginary modes. Soft modes depend strongly on the cell, and therefore on the functional. Nine in ten simple crystals' entropies lie within 6% of measured ones (76 tests; CRC Handbook; Robie and Hemingway, 1995). The DFT code gives the forces and Born charges. Our own scripts find the force constants and frequencies at the calculated wavevectors. phonopy interpolates between them, and the scripts sum over its modes."}, "notes": ["Dispersion: every mode's frequency in cm⁻¹ along three lines from Γ, in the reciprocal axes of the conventional cell, up to the wave that doubles the primitive cell. A point with * is interpolated."], "values": {"has_no_imaginary_phonon_by_PBEsol": true, "lowest_optical_phonon_at_Γ_(negative_if_imaginary)_by_PBEsol_in_cm⁻¹": 69, "highest_phonon_at_Γ_without_the_LO_shift_by_PBEsol_in_cm⁻¹": 620, "lowest_phonon_among_the_waves_that_double_the_cell_(negative_if_imaginary)_by_PBEsol_in_cm⁻¹": 41, "most_imaginary_phonon_(negative_or_0_if_there_is_none)_by_PBEsol_in_cm⁻¹": 0, "top_of_the_phonon_spectrum_by_PBEsol_in_cm⁻¹": 639, "mean_phonon_frequency_by_PBEsol_in_cm⁻¹": 390, "ratio_of_the_lowest_phonon_gap's_upper_edge_to_its_lower_(1_if_there_is_no_gap)_by_PBEsol": 1.24, "zero-point_energy_by_PBEsol_in_meV_per_atom": 72.6, "vibrational_entropy_at_298_K_by_PBEsol_in_J/(K·mol_of_atoms)": 15.2, "harmonic_heat_capacity_at_298_K_by_PBEsol_in_J/(K·mol_of_atoms)": 18.4}, "structure": {"cell": {"a": 2.98, "c": 23.405}, "sites": [["Al", "2c", "1/3", "2/3", 0.25], ["Ti", "4e", 0, 0, 0.1544], ["Ti", "4f", "1/3", "2/3", 0.0539], ["N", "2a", 0, 0, 0], ["N", "4f", "1/3", "2/3", 0.6052]], "relaxed_in": "r²SCAN", "starting_structure": "a measured one from the Crystallography Open Database"}, "notes_on_the_results": {"notes": ["Harmonic phonons with PBEsol, by frozen waves at 8 distinct wavevectors, interpolated by phonopy from a superlattice that is at least 11 Å across. The softest waves were calculated again with more k-points. The crystal was first relaxed again in that method, from 11.25 to 11.05 Å³ per atom. The electrons are smeared by 0.15 eV, which weakens any anomaly that comes from the Fermi surface.", "Structure in PBEsol: {\"group\": \"P6_3/mmc\", \"cell\": {\"a\": 2.963, \"c\": 23.261}, \"sites\": [[\"Al\", \"2c\", \"1/3\", \"2/3\", 0.25], [\"Ti\", \"4e\", 0, 0, 0.154], [\"Ti\", \"4f\", \"1/3\", \"2/3\", 0.0538], [\"N\", \"2a\", 0, 0, 0], [\"N\", \"4f\", \"1/3\", \"2/3\", 0.6054]]} Neighbours: Al has 6 Ti at 2.81 Å and 6 Al at 2.96 Å [anticuboctahedron]. Ti1 has 3 N at 2.05 Å, 3 Al at 2.81 Å and 9 Ti (3 at 2.89 and 6 at 2.96 Å). Ti2 has 6 N (3 at 2.09 and 3 at 2.12 Å) and 12 Ti (3 at 2.89, 6 at 2.96 and 3 at 3.03 Å) [TiN₆ octahedron]. N1 has 6 Ti at 2.12 Å. N2 has 6 Ti (3 at 2.05 and 3 at 2.09 Å).", "Stability: no mode is imaginary at the wavevectors that were calculated, and the interpolation finds none between them, though it can miss a weak instability to a uniform strain.", "At Γ the optical modes are at 69 (×2), 100 (×2), 105, 144 (×2), 156, 161 (×2), 185 (×2), 217 (×2), 221 (×2), 224, 242 (×2), 242 (×2), 280, 333, 349, 380, 406, 413, 511 (×4), 575, 576, 588, 591, 594 (×2), 595 (×2), 606 (×2), 608 (×2), 613 and 620 cm⁻¹. The whole spectrum's top is 639 cm⁻¹.", "On the zone's boundary, where a wave doubles the cell, the lowest mode at each point is 41 cm⁻¹ at A, 176 cm⁻¹ at M and 176 cm⁻¹ at L. The softest has 75% of its kinetic energy on Ti and 16% on N, and moves the atoms mostly perpendicular to c.", "Branches, with each element's share of their kinetic energy: 30 from 0 to 413 cm⁻¹ (76% Ti, 20% Al); 18 from 511 to 639 cm⁻¹ (93% N). The gap between them is 98 cm⁻¹ wide, and the frequency of its upper edge is 1.24 times that of its lower edge.", "The mean frequency is 390 cm⁻¹. By element it is 252 for Al, 295 for Ti and 563 for N. At 298 K the root-mean-square displacement along one axis, averaged over all directions, is 0.076 Å for Al, 0.052 Å for Ti and 0.057 Å for N.", "The zero-point energy is 72.6 meV per atom, and the vibrational free energy, with it, is 54 meV per atom at 298 K, −18 at 600 K and −169 at 1000 K. At 298 K the entropy is 15.2 and the heat capacity at constant volume 18.4 J/(K·mol of atoms), which is 74% of 3R. These leave out anharmonicity, thermal expansion and the electrons' part.", "Along (ζ, 0, 0), ζ = 0: 0 (×3), 69 (×2), 100 (×2), 105, 144 (×2), 156, 161 (×2), 185 (×2), 217 (×2), 221 (×2), 224, 242 (×2), 242 (×2), 280, 333, 349, 380, 406, 413, 511 (×4), 575, 576, 588, 591, 594 (×2), 595 (×2), 606 (×2), 608 (×2), 613, 620; ζ = 1/4: 155, 159, 165, 174, 185, 190, 195, 196, 204, 213, 233, 241, 245, 249, 249, 249, 261, 263, 264, 277, 282, 290, 294, 300, 323, 339, 347, 363, 364, 371, 515, 515, 543 (×2), 572, 573, 580, 582, 586, 587, 610, 611, 613, 613, 616, 616, 618, 618; ζ = 1/2: 176, 176, 239, 245, 247, 255, 258, 258, 271, 272, 274, 277, 278, 279, 280, 280, 282, 286, 318, 322, 324, 326, 335, 338, 342, 343, 365, 377, 389, 395, 521, 521, 558, 558, 559, 559, 570, 571, 589 (×2), 610, 610, 617, 618, 625, 625, 636, 637.", "Along (ζ, ζ, 0), ζ = 0: as above; ζ = 1/3*: 209, 210, 251 (×2), 251 (×2), 260 (×2), 277 (×2), 281, 290, 291, 298 (×2), 303 (×2), 308, 314 (×2), 328, 338, 344 (×2), 345, 348, 350 (×2), 356 (×2), 550 (×2), 550 (×2), 558, 559, 574 (×2), 576 (×2), 633 (×2), 633 (×2), 635, 637, 637, 639; ζ = 1/2: 176, 176, 239, 245, 247, 255, 258, 258, 271, 272, 274, 277, 278, 279, 280, 280, 282, 286, 318, 322, 324, 326, 335, 338, 342, 343, 365, 377, 389, 395, 521, 521, 558, 558, 559, 559, 570, 571, 589 (×2), 610, 610, 617, 618, 625, 625, 636, 637.", "Along (0, 0, ζ), ζ = 0: as above; ζ = 1/4*: 21 (×2), 32, 59 (×2), 90, 108 (×2), 136 (×2), 167 (×2), 170, 182 (×2), 214, 218 (×2), 221 (×2), 242 (×2), 242 (×2), 288, 322, 358, 377, 408, 413, 511 (×4), 575, 576, 588, 590, 594 (×2), 595 (×2), 606 (×2), 607 (×2), 614, 619; ζ = 1/2: 41 (×4), 62 (×2), 123 (×4), 176 (×4), 193 (×2), 219 (×4), 242 (×4), 305 (×2), 369 (×2), 410 (×2), 511 (×4), 576 (×2), 589 (×2), 594 (×4), 607 (×4), 617 (×2)."]}, "run_times": {"this_calculation": ["PBEsol single point, 2 runs (16 atoms): 4 s (64 k-points) and 9 s (867 k-points) on 4 vCPUs.", "PBEsol single point, 38 runs: from 5 s (16 atoms, 1,600 k-points) to 38 min (32 atoms, 1,536 k-points) on 16 vCPUs, summing to 3.1 h.", "PBEsol single point, 29 runs (64 atoms, 400 k-points): 3.4 to 7.8 min each on 32 vCPUs, summing to 2.4 h.", "PBEsol relaxation (16 atoms, 294 k-points, 6 steps): 38 s on 4 vCPUs (AMD EPYC).", "phonopy, phonon spectrum and thermal properties from given force constants (16 atoms): 2 s on 4 vCPUs (AMD EPYC).", "phonopy, phonon dispersion from given force constants (16 atoms): 2 s on 4 vCPUs (AMD EPYC).", "Together these used 125 vCPU-hours."]}}